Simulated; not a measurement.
{"formula": "SrCa2WN4", "space_group": "Pbca", "property": "electric field gradients and quadrupole couplings", "method": {"name": "r²SCAN", "program": "dft", "known_error": "In our tests on 74 crystals, 83 quadrupole couplings of various elements lay typically 10% from the measured ones, and within 25% four times in five, though small ones can be far off."}, "notes": ["The gradients are for atoms at rest. Vzz is the tensor's principal value of largest size. A coupling is the size of eQVzz/h, for the isotope's tabulated quadrupole moment Q (Stone, IAEA, INDC(NDS)-0833, 2021). A site's number counts its element's sites in the structure's order.", "Spin–orbit coupling is left out, which can move the gradients at and beside W. In our tests it moved some heavy elements' by next to nothing, and Bi's in Bi₂Se₃ by over half.", "We haven't compared a gradient at W with measurement, so the known error doesn't cover it.", "The remaining notes are on the crystal's structure and ground state.", "The gap in r²SCAN is typically 20 to 30% too narrow, by our tests."], "caution": "Some of these results are doubtful; see the notes after them.", "values": {"sites": {"Sr": {"Vzz_1e21_V_per_m2": -5.77, "asymmetry": 0.63, "isotope": "87Sr", "quadrupole_coupling_size_MHz": 42.5, "highest_NQR_line_MHz": 6.85}, "Ca1": {"Vzz_1e21_V_per_m2": 2.46, "asymmetry": 0.87, "isotope": "43Ca", "quadrupole_coupling_size_MHz": 2.43, "highest_NQR_line_MHz": 0.479}, "Ca2": {"Vzz_1e21_V_per_m2": 3.47, "asymmetry": 0.85, "isotope": "43Ca", "quadrupole_coupling_size_MHz": 3.42, "highest_NQR_line_MHz": 0.677}, "W": {"Vzz_1e21_V_per_m2": -5.11, "asymmetry": 0.99}, "N1": {"Vzz_1e21_V_per_m2": -1.76, "asymmetry": 0.94, "Vzz_axis": "at 12° to its shortest bond (to W)", "isotope": "14N", "quadrupole_coupling_size_MHz": 0.872, "highest_NQR_line_MHz": 0.86}, "N2": {"Vzz_1e21_V_per_m2": -2.37, "asymmetry": 0.22, "Vzz_axis": "towards a neighbouring W", "isotope": "14N", "quadrupole_coupling_size_MHz": 1.17, "highest_NQR_line_MHz": 0.941}, "N3": {"Vzz_1e21_V_per_m2": -2.19, "asymmetry": 0.55, "Vzz_axis": "towards a neighbouring W", "isotope": "14N", "quadrupole_coupling_size_MHz": 1.08, "highest_NQR_line_MHz": 0.958}, "N4": {"Vzz_1e21_V_per_m2": -2.58, "asymmetry": 0.74, "Vzz_axis": "towards a neighbouring W", "isotope": "14N", "quadrupole_coupling_size_MHz": 1.28, "highest_NQR_line_MHz": 1.19}}}, "structure": {"cell": {"a": 9.284, "b": 11.32, "c": 10.15}, "sites": [["Sr", "8c", 0.1881, 0.118, 0.2221], ["Ca", "8c", 0.0284, 0.1018, 0.6216], ["Ca", "8c", 0.1322, 0.6395, 0.533], ["W", "8c", 0.1913, 0.1118, 0.8983], ["N", "8c", 0.0535, 0.0042, 0.8385], ["N", "8c", 0.1056, 0.2309, -0.0014], ["N", "8c", 0.1829, 0.5268, 0.0063], ["N", "8c", 0.2068, 0.6738, 0.7566]], "relaxed_in": "r²SCAN", "starting_structure": "a measured one from the Crystallography Open Database"}, "ground_state": {"method": "r²SCAN", "program": "dft", "energy_above_hull_meV_per_atom": 0, "magnetic_order": "none"}, "notes_on_the_results": {"notes": ["By Löwdin's projections, N2's p orbital along the axis of Vzz holds 1.42 electrons, and the two across it 1.41 each on average; N3's p orbital along the axis of Vzz holds 1.41 electrons, and the two across it 1.41 each on average; N4's p orbital along the axis of Vzz holds 1.42 electrons, and the two across it 1.40 each on average. These counts move charge from anions to cations, so they compare only between sites with like neighbours, and to about 0.03 electron. In our tests an imbalance of under 0.2 electron followed the gradient poorly.", "Where the asymmetry is near 1, Vzz's sign and axis say little."]}, "run_times": {"this_property": ["r²SCAN single point with electric field gradients (64 atoms, 54 k-points): 36 s on 16 vCPUs (AMD EPYC).", "r²SCAN single point (64 atoms, 54 k-points): 65 s on 16 vCPUs (AMD EPYC).", "Together these used 27 vCPU-minutes."]}}